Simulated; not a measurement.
{"series": "recombinative desorption, as the face changes (reaction: C₂H₅* + H* → C₂H₆(g); crystal: InP; cover of the other sites: none)", "what_changes": "the face", "about": "These values are gathered from the members' own records, and the series may have further members that aren't given here. A pair of members is compared in the methods that have both. The methods disagree on it if two put it in opposite orders, each by more than any stated margin, and it's otherwise too close to tell if one is within that margin. Signs are counted likewise. A percentage is null where the mean size is within the margin. Agreement between methods doesn't show that they're right.", "quantities": [{"quantity": "the barrier from the lowest earlier minimum on the surface to the saddle, in eV", "methods_and_checks": ["Plane-wave PAW DFT on slabs in the DFT code, with no zero-point terms. A learned potential proposed the structures, r²SCAN+rVV10 converged them, and any other method is a single point on those. This sort of step missed our check against measurements. Against 6 measured barriers to the desorption of H₂ from Si, Ge and diamond, and of HCl and HBr from Ge, with zero-point terms added and the lowest of our mechanisms for each, r²SCAN+rVV10 was off by 0.33 eV on average (15% of their mean size), and too high in 4. On the same structures the error was 0.34 eV (15%) in HSE06-D3(BJ), 0.43 eV (19%) in rev-vdW-DF2, 0.49 eV (21%) in RPBE. Of 8 differences over 0.3 eV between those cases, r²SCAN+rVV10 had the right sign in 8, and was off by 0.63 eV (39%) on average. Most of the references rest on desorption peaks with an assumed prefactor, and are uncertain by about 15%. The largest misses, on diamond, are each for one mechanism. RPBE has no dispersion term, so can put a state that dispersion binds, as it does a large adsorbed molecule, far too high. The methods' agreement is therefore also counted without it."], "members": [{"member": "(001)-2×4 with mixed dimers, at the two atoms of one dimer (In–C₂H₅ and P–H)", "note": "Its own record lists a doubt.", "r²SCAN+rVV10": 1.49, "HSE06-D3(BJ)": 1.56, "rev-vdW-DF2": 1.47, "RPBE": 1.55, "ωB97M-V": 1.77}, {"member": "(110), at two bonded surface atoms (In–C₂H₅ and P–H)", "note": "Its own record lists a doubt.", "r²SCAN+rVV10": 1.69, "HSE06-D3(BJ)": 1.78, "rev-vdW-DF2": 1.64, "RPBE": 1.7, "ωB97M-V": 1.97}, {"member": "(111)A-2×2, at two bonded surface atoms (In–C₂H₅ and P–H)", "note": "Its own record lists a doubt.", "r²SCAN+rVV10": 1.61, "HSE06-D3(BJ)": 1.71, "rev-vdW-DF2": 1.54, "RPBE": 1.68, "ωB97M-V": 1.9}], "agreement": {"margin": 0.03, "all methods but RPBE": {"on_each_member's_sign": {"agree": 3, "disagree": 0}, "on_each_pair's_order": {"agree": 3, "disagree": 0}}, "all methods": {"on_each_member's_sign": {"agree": 3, "disagree": 0}, "on_each_pair's_order": {"agree": 2, "disagree": 0, "too_close_to_tell": 1}}, "HSE06-D3(BJ) against r²SCAN+rVV10": {"on_each_member's_sign": {"agree": 3, "disagree": 0}, "on_each_pair's_order": {"agree": 3, "disagree": 0}, "mean_difference": 0.0867, "mean_absolute_difference_as_percent_of_the_mean_size": 5.4, "mean_absolute_difference_in_changes_between_members_as_percent_of_their_mean_size": 15.0}, "rev-vdW-DF2 against r²SCAN+rVV10": {"on_each_member's_sign": {"agree": 3, "disagree": 0}, "on_each_pair's_order": {"agree": 3, "disagree": 0}, "mean_difference": -0.0467, "mean_absolute_difference_as_percent_of_the_mean_size": 2.9, "mean_absolute_difference_in_changes_between_members_as_percent_of_their_mean_size": 25.0}, "ωB97M-V against r²SCAN+rVV10": {"on_each_member's_sign": {"agree": 3, "disagree": 0}, "on_each_pair's_order": {"agree": 3, "disagree": 0}, "mean_difference": 0.283, "mean_absolute_difference_as_percent_of_the_mean_size": 17.7, "mean_absolute_difference_in_changes_between_members_as_percent_of_their_mean_size": 5.0}, "RPBE against r²SCAN+rVV10": {"on_each_member's_sign": {"agree": 3, "disagree": 0}, "on_each_pair's_order": {"agree": 2, "disagree": 0, "too_close_to_tell": 1}, "mean_difference": 0.0467, "mean_absolute_difference_as_percent_of_the_mean_size": 2.9, "mean_absolute_difference_in_changes_between_members_as_percent_of_their_mean_size": 30.0}}}, {"quantity": "the largest rise on the whole way from the reactants to the products, any desorption included, in eV", "methods_and_checks": ["Plane-wave PAW DFT on slabs in the DFT code, with no zero-point terms. A learned potential proposed the structures, r²SCAN+rVV10 converged them, and any other method is a single point on those. This sort of step missed our check against measurements. Against 6 measured barriers to the desorption of H₂ from Si, Ge and diamond, and of HCl and HBr from Ge, with zero-point terms added and the lowest of our mechanisms for each, r²SCAN+rVV10 was off by 0.33 eV on average (15% of their mean size), and too high in 4. On the same structures the error was 0.34 eV (15%) in HSE06-D3(BJ), 0.43 eV (19%) in rev-vdW-DF2, 0.49 eV (21%) in RPBE. Of 8 differences over 0.3 eV between those cases, r²SCAN+rVV10 had the right sign in 8, and was off by 0.63 eV (39%) on average. Most of the references rest on desorption peaks with an assumed prefactor, and are uncertain by about 15%. The largest misses, on diamond, are each for one mechanism. RPBE has no dispersion term, so can put a state that dispersion binds, as it does a large adsorbed molecule, far too high. The methods' agreement is therefore also counted without it."], "members": [{"member": "(001)-2×4 with mixed dimers, at the two atoms of one dimer (In–C₂H₅ and P–H)", "note": "Its own record lists a doubt.", "r²SCAN+rVV10": 1.49, "HSE06-D3(BJ)": 1.56, "rev-vdW-DF2": 1.47, "RPBE": 1.55, "ωB97M-V": 1.77}, {"member": "(110), at two bonded surface atoms (In–C₂H₅ and P–H)", "note": "Its own record lists a doubt.", "r²SCAN+rVV10": 1.69, "HSE06-D3(BJ)": 1.78, "rev-vdW-DF2": 1.64, "RPBE": 1.7, "ωB97M-V": 1.97}, {"member": "(111)A-2×2, at two bonded surface atoms (In–C₂H₅ and P–H)", "note": "Its own record lists a doubt.", "r²SCAN+rVV10": 1.61, "HSE06-D3(BJ)": 1.71, "rev-vdW-DF2": 1.54, "RPBE": 1.68, "ωB97M-V": 1.9}], "agreement": {"margin": 0.03, "all methods but RPBE": {"on_each_member's_sign": {"agree": 3, "disagree": 0}, "on_each_pair's_order": {"agree": 3, "disagree": 0}}, "all methods": {"on_each_member's_sign": {"agree": 3, "disagree": 0}, "on_each_pair's_order": {"agree": 2, "disagree": 0, "too_close_to_tell": 1}}, "HSE06-D3(BJ) against r²SCAN+rVV10": {"on_each_member's_sign": {"agree": 3, "disagree": 0}, "on_each_pair's_order": {"agree": 3, "disagree": 0}, "mean_difference": 0.0867, "mean_absolute_difference_as_percent_of_the_mean_size": 5.4, "mean_absolute_difference_in_changes_between_members_as_percent_of_their_mean_size": 15.0}, "rev-vdW-DF2 against r²SCAN+rVV10": {"on_each_member's_sign": {"agree": 3, "disagree": 0}, "on_each_pair's_order": {"agree": 3, "disagree": 0}, "mean_difference": -0.0467, "mean_absolute_difference_as_percent_of_the_mean_size": 2.9, "mean_absolute_difference_in_changes_between_members_as_percent_of_their_mean_size": 25.0}, "ωB97M-V against r²SCAN+rVV10": {"on_each_member's_sign": {"agree": 3, "disagree": 0}, "on_each_pair's_order": {"agree": 3, "disagree": 0}, "mean_difference": 0.283, "mean_absolute_difference_as_percent_of_the_mean_size": 17.7, "mean_absolute_difference_in_changes_between_members_as_percent_of_their_mean_size": 5.0}, "RPBE against r²SCAN+rVV10": {"on_each_member's_sign": {"agree": 3, "disagree": 0}, "on_each_pair's_order": {"agree": 2, "disagree": 0, "too_close_to_tell": 1}, "mean_difference": 0.0467, "mean_absolute_difference_as_percent_of_the_mean_size": 2.9, "mean_absolute_difference_in_changes_between_members_as_percent_of_their_mean_size": 30.0}}}, {"quantity": "the reaction energy, in eV", "methods_and_checks": ["Plane-wave PAW DFT on slabs in the DFT code, with no zero-point terms. A learned potential proposed the structures, r²SCAN+rVV10 converged them, and any other method is a single point on those. This sort of step missed our check against measurements. Against 6 measured barriers to the desorption of H₂ from Si, Ge and diamond, and of HCl and HBr from Ge, with zero-point terms added and the lowest of our mechanisms for each, r²SCAN+rVV10 was off by 0.33 eV on average (15% of their mean size), and too high in 4. On the same structures the error was 0.34 eV (15%) in HSE06-D3(BJ), 0.43 eV (19%) in rev-vdW-DF2, 0.49 eV (21%) in RPBE. Of 8 differences over 0.3 eV between those cases, r²SCAN+rVV10 had the right sign in 8, and was off by 0.63 eV (39%) on average. Most of the references rest on desorption peaks with an assumed prefactor, and are uncertain by about 15%. The largest misses, on diamond, are each for one mechanism. RPBE has no dispersion term, so can put a state that dispersion binds, as it does a large adsorbed molecule, far too high. The methods' agreement is therefore also counted without it."], "members": [{"member": "(001)-2×4 with mixed dimers, at the two atoms of one dimer (In–C₂H₅ and P–H)", "note": "Its own record lists a doubt.", "r²SCAN+rVV10": -0.12, "HSE06-D3(BJ)": -0.09, "rev-vdW-DF2": -0.2, "RPBE": -0.49, "ωB97M-V": -0.06}, {"member": "(110), at two bonded surface atoms (In–C₂H₅ and P–H)", "note": "Its own record lists a doubt.", "r²SCAN+rVV10": -0.1, "HSE06-D3(BJ)": -0.04, "rev-vdW-DF2": -0.16, "RPBE": -0.61, "ωB97M-V": -0.04}, {"member": "(111)A-2×2, at two bonded surface atoms (In–C₂H₅ and P–H)", "note": "Its own record lists a doubt.", "r²SCAN+rVV10": -0.28, "HSE06-D3(BJ)": -0.23, "rev-vdW-DF2": -0.4, "RPBE": -0.76, "ωB97M-V": -0.24}], "agreement": {"margin": 0.03, "all methods but RPBE": {"on_each_member's_sign": {"agree": 3, "disagree": 0}, "on_each_pair's_order": {"agree": 2, "disagree": 0, "too_close_to_tell": 1}}, "all methods": {"on_each_member's_sign": {"agree": 3, "disagree": 0}, "on_each_pair's_order": {"agree": 2, "disagree": 1}}, "HSE06-D3(BJ) against r²SCAN+rVV10": {"on_each_member's_sign": {"agree": 3, "disagree": 0}, "on_each_pair's_order": {"agree": 2, "disagree": 0, "too_close_to_tell": 1}, "mean_difference": 0.0467, "mean_absolute_difference_as_percent_of_the_mean_size": 28.0, "mean_absolute_difference_in_changes_between_members_as_percent_of_their_mean_size": 16.7}, "rev-vdW-DF2 against r²SCAN+rVV10": {"on_each_member's_sign": {"agree": 3, "disagree": 0}, "on_each_pair's_order": {"agree": 2, "disagree": 0, "too_close_to_tell": 1}, "mean_difference": -0.0867, "mean_absolute_difference_as_percent_of_the_mean_size": 52.0, "mean_absolute_difference_in_changes_between_members_as_percent_of_their_mean_size": 33.3}, "ωB97M-V against r²SCAN+rVV10": {"on_each_member's_sign": {"agree": 3, "disagree": 0}, "on_each_pair's_order": {"agree": 2, "disagree": 0, "too_close_to_tell": 1}, "mean_difference": 0.0533, "mean_absolute_difference_as_percent_of_the_mean_size": 32.0, "mean_absolute_difference_in_changes_between_members_as_percent_of_their_mean_size": 11.1}, "RPBE against r²SCAN+rVV10": {"on_each_member's_sign": {"agree": 3, "disagree": 0}, "on_each_pair's_order": {"agree": 2, "disagree": 0, "too_close_to_tell": 1}, "mean_difference": -0.453, "mean_absolute_difference_as_percent_of_the_mean_size": 272.0, "mean_absolute_difference_in_changes_between_members_as_percent_of_their_mean_size": 77.8}}}]}